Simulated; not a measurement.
{"subject": "Diffusion of Ti along the Σ9 (114)[1-10] symmetric tilt boundary of Rh (fcc)", "series": ["Solutes and the host's own atoms diffusing along the Σ9 (114)[1-10] symmetric tilt boundary of Rh (fcc), in which the moving element changes", "Diffusion of Ti along grain boundaries of Rh (fcc), in which the boundary changes", "Diffusion of Ti along the Σ9 (114)[1-10] symmetric tilt boundary of metals, in which the host changes"], "method": "Plane-wave PAW r²SCAN in our DFT code, at a cutoff of 450 eV, with no spin–orbit coupling, zero-point energy, tunnelling or entropy. The periodic cell has 216 sites and one defect, 10.7 Å from its images. Its size is fixed, as are the atoms at its second boundary, 12.3 Å away. The perfect crystal's cell has 108 sites, and meshes that are about as dense. A learned potential proposed the defect's forms and the hops between them, some of several atoms at once, within about 4.5 Å of the boundary. An optimiser of ours then relaxed on r²SCAN's forces the forms that might be lowest, and the forms and saddles of the lowest routes, aiming at 0.03 eV/Å, on 4 k-points and with a Gaussian smearing of 0.25 eV. Those runs had no spin. It passed by those of the host's hops that the potential, corrected by the case's DFT results, put about 0.3 eV or more under their route's top. Hops in which atoms pass from site to site in a ring round the cell were left out. Each relaxed hop was traced from end to end, in steps that move no atom by more than about 1 Å, so a short one may have no points but its ends and its top. No frequencies were calculated. Each energy is a single point on 20 k-points, with a search for lower electronic states, extrapolated from a smearing of 0.15 eV. There the program solves a few k-points and interpolates to the rest, and the search's trials take a coarser mesh. The other methods are such single points on r²SCAN's deciding structures, on 20 k-points, scaled to their own volume of Rh: PBEsol (360 eV, lengths × 0.9943) and RPBE (360 eV, lengths × 1.0142). Lengths, charges and moments are r²SCAN's. A route is a chain of hops that carries Ti on without end, at least partly along the named direction, and its migration barrier is its highest point over that defect's lowest form. A guest and its vacancy or extra atom travel together, within about half the cell's width, so routes on which they part are left out. Each activation energy counts from the lowest state in its own cell, so where the boundary binds the mover it can have a higher one than the crystal and still carry more. An activation energy adds the cost of forming that defect from the lowest state of Ti in the same cell, with the host's atoms taken from or given to the perfect crystal.", "known_errors": "In random cases without a gap, a second search, twice as hard and on another potential, changed the easiest direction's value by 0.03 eV on average (2% of the mean value), and by over 0.1 eV in 4 of 32, and the other direction's by 0.02 eV on average (1% of the mean value), and by over 0.1 eV in 3 of 32. In tests, mostly of metals' grain boundaries, a new search in a cell of about twice the area changed the easiest direction's value by 0.15 eV on average (8% of the mean value), and by over 0.1 eV in 7 of 12, and the other direction's by 0.13 eV on average (6% of the mean value), and by over 0.1 eV in 3 of 11. One ordered boundary or interface at 0 K isn't a real one, which is more disordered and has many routes.", "lab_check": "This sort missed its lab check, of activation energies in metals. Differences between guests in one metal were off by 0.41 eV, or 148% of their measured size. Differences between metals' self-diffusion were off by 0.50 eV, or 54% of their measured size. Most guests' measurements are of the triple product, which includes segregation, and were compared with the route's top over the guest in the perfect crystal. The median of three of our higher-energy boundaries stood for a polycrystal. Each was taken in its easiest direction, though a real polycrystal needs the harder ones too.", "clean_boundary": {"method": "r²SCAN", "crystal": "fcc", "sigma": 9, "disorientation_deg": 38.94, "energy_J_m2": 1.258, "excess_volume_A": 0.16, "work_of_separation_J_m2": 4.35, "roomiest_hole_radius_A": 2.01, "roomiest_hole_radius_in_the_bulk_A": 1.9, "repeat_in_coincidence_cells": 1, "found_by": "A search of 1,774 trials on interatomic potentials, ranked by the learned PET-MAD, varied the grains' slide, the boundary's number of atoms and its repeat, at the crystal's composition. r²SCAN relaxed the lowest candidates, and this is the lowest of those that ended soundly, or the simplest that ties with it. Another form lies within 3% of its energy."}, "doubts": ["Some of these results are doubtful; see the notes after them."], "in_the_perfect_crystal": [{"defect": "Ti on a site", "searched": {"PET-MAD": {"starts": 5, "forms": 1}, "r²SCAN": {"forms": 1}}, "forms": [{"form": "A", "Ti": {"neighbours_A": {"Rh": [2.67, 2.67, 2.67, 2.67, 2.67, 2.67, 2.67, 2.68, 2.68, 2.68, 2.68, 2.68]}, "next_atom_beyond_those_A": 3.79, "Voronoi_volume_A3": 13.5, "from_the_nearest_Rh_site_A": 0.0, "Bader_charge_e": 1.55}, "over_the_lowest_form_eV": {"r²SCAN": 0.0}}], "lowest_form_over_the_lowest_state_of_Ti_here_eV": {"r²SCAN": 0.0, "PBEsol": 0.0, "RPBE": 0.0}}, {"defect": "Ti in place of Rh, with one Rh vacancy", "searched": {"PET-MAD": {"starts": 20, "forms": 6, "paths": 15}, "r²SCAN": {"forms": 5, "paths": 3, "further_tops_looked_at": 3}}, "forms": [{"form": "A", "Ti": {"neighbours_A": {"Rh": [2.65, 2.65, 2.65, 2.65, 2.68, 2.68, 2.68, 2.69, 2.7, 2.7, 2.7, 2.74]}, "next_atom_beyond_those_A": 3.75, "Voronoi_volume_A3": 13.6, "from_the_nearest_Rh_site_A": 0.05, "Bader_charge_e": 1.56}, "emptiest_Rh_site_before_it_was_emptied": {"neighbours_A": {"Rh": [2.69, 2.69, 2.69, 2.69, 2.69, 2.69, 2.69, 2.69, 2.69, 2.69, 2.69, 2.69]}, "next_atom_beyond_those_A": 3.8, "Voronoi_volume_A3": 13.7}, "nearest_atom_to_that_site_now_A": 2.64, "Ti_to_that_A": 5.32, "over_the_lowest_form_eV": {"r²SCAN": 0.0}}, {"form": "B", "Ti": {"neighbours_A": {"Rh": [2.67, 2.68, 2.68, 2.68, 2.68, 2.68, 2.68, 2.68, 2.68, 2.68, 2.68, 2.68]}, "next_atom_beyond_those_A": 3.79, "Voronoi_volume_A3": 13.6, "from_the_nearest_Rh_site_A": 0.0, "Bader_charge_e": 1.56}, "emptiest_Rh_site_before_it_was_emptied": {"neighbours_A": {"Rh": [2.69, 2.69, 2.69, 2.69, 2.69, 2.69, 2.69, 2.69, 2.69, 2.69, 2.69, 2.69]}, "next_atom_beyond_those_A": 3.8, "Voronoi_volume_A3": 13.7}, "nearest_atom_to_that_site_now_A": 2.63, "Ti_to_that_A": 7.11, "over_the_lowest_form_eV": {"r²SCAN": 0.05}}, {"form": "C", "Ti": {"neighbours_A": {"Rh": [2.61, 2.62, 2.62, 2.62, 2.67, 2.67, 2.72, 2.72, 2.72, 2.72, 2.76]}, "next_atom_beyond_those_A": 3.69, "Voronoi_volume_A3": 14.6, "from_the_nearest_Rh_site_A": 0.1, "Bader_charge_e": 1.55}, "emptiest_Rh_site_before_it_was_emptied": {"neighbours_A": {"Rh": [2.69, 2.69, 2.69, 2.69, 2.69, 2.69, 2.69, 2.69, 2.69, 2.69, 2.69, 2.69]}, "next_atom_beyond_those_A": 3.8, "Voronoi_volume_A3": 13.7}, "nearest_atom_to_that_site_now_A": 2.59, "Ti_to_that_A": 2.59, "over_the_lowest_form_eV": {"r²SCAN": 0.17}}], "lowest_form_over_the_lowest_state_of_Ti_here_eV": {"r²SCAN": 1.72, "PBEsol": 1.97, "RPBE": 1.62}, "main_hops": [{"hop": 1, "between_forms": ["C", "C"], "atoms_that_move_A": [["Ti", 2.49]], "Ti_at_the_top": {"neighbours_A": {"Rh": [2.4, 2.41, 2.41, 2.41]}, "next_atom_beyond_those_A": 2.93, "Voronoi_volume_A3": 16.9, "Bader_charge_e": 1.55}, "top_over_its_two_ends_eV": {"r²SCAN": [1.1, 1.1]}, "top_over_the_lowest_form_eV": {"r²SCAN": 1.27}}, {"hop": 2, "between_forms": ["C", "C"], "atoms_that_move_A": [["Rh", 2.62]], "Rh_at_the_top": {"neighbours_A": {"Ti": [2.34], "Rh": [2.47, 2.49, 2.57, 2.81, 2.82, 3.02, 3.02]}, "next_atom_beyond_those_A": 3.42, "Voronoi_volume_A3": 17.2, "Bader_charge_e": -0.13}, "top_over_its_two_ends_eV": {"r²SCAN": [1.83, 1.83]}, "top_over_the_lowest_form_eV": {"r²SCAN": 2.0}}], "lowest_route_in_any_direction": {"hops_in_a_repeat": 4, "repeat_A": 2.69, "highest_hop": 2, "migration_barrier_eV": {"r²SCAN": 2.0, "PBEsol": 2.11, "RPBE": 1.84}}}, {"defect": "Ti as an interstitial, or on a site beside an interstitial Rh atom", "not_calculated": "The learned potential put this defect's forms, and any routes that it found, over 1 eV above another's."}], "at_the_boundary": [{"defect": "Ti on a site", "searched": {"PET-MAD": {"starts": 26, "forms": 10}, "r²SCAN": {"forms": 3}}, "forms": [{"form": "A", "Ti": {"height_A": 2.21, "neighbours_A": {"Rh": [2.61, 2.61, 2.73, 2.76, 2.8, 2.8, 2.83, 2.83, 2.85, 2.85, 2.85, 2.86, 2.98]}, "next_atom_beyond_those_A": 3.85, "Voronoi_volume_A3": 14.9, "from_the_nearest_Rh_site_A": 0.01, "Bader_charge_e": 1.57}, "over_the_lowest_form_eV": {"r²SCAN": 0.0}}, {"form": "B", "Ti": {"height_A": 1.05, "neighbours_A": {"Rh": [2.54, 2.55, 2.57, 2.67, 2.67, 2.68, 2.69, 2.81, 2.81, 2.85, 2.86, 2.86]}, "next_atom_beyond_those_A": 3.59, "Voronoi_volume_A3": 14.0, "from_the_nearest_Rh_site_A": 0.04, "Bader_charge_e": 1.55}, "over_the_lowest_form_eV": {"r²SCAN": 0.05}}], "lowest_form_over_the_lowest_state_of_Ti_here_eV": {"r²SCAN": 0.0, "PBEsol": 0.0, "RPBE": 0.0}}, {"defect": "Ti in place of Rh, with one Rh vacancy", "searched": {"PET-MAD": {"starts": 242, "forms": 232, "paths": 541}, "r²SCAN": {"forms": 21, "paths": 15, "further_tops_looked_at": 15}}, "forms": [{"form": "A", "Ti": {"height_A": 1.06, "neighbours_A": {"Rh": [2.57, 2.58, 2.58, 2.65, 2.65, 2.68, 2.68, 2.82, 2.83, 2.83, 2.85, 2.85]}, "next_atom_beyond_those_A": 3.67, "Voronoi_volume_A3": 14.0, "from_the_nearest_Rh_site_A": 0.06, "Bader_charge_e": 1.56}, "emptiest_Rh_site_before_it_was_emptied": {"height_A": 3.2, "neighbours_A": {"Rh": [2.57, 2.62, 2.62, 2.62, 2.63, 2.63, 2.64, 2.64, 2.69, 2.69, 2.69]}, "next_atom_beyond_those_A": 3.63, "Voronoi_volume_A3": 13.6}, "nearest_atom_to_that_site_now_A": 2.43, "Ti_to_that_A": 5.14, "over_the_lowest_form_eV": {"r²SCAN": 0.0}}, {"form": "B", "Ti": {"height_A": 1.06, "neighbours_A": {"Rh": [2.54, 2.54, 2.56, 2.66, 2.66, 2.74, 2.74, 2.79, 2.8, 2.86, 2.87, 2.87]}, "next_atom_beyond_those_A": 3.56, "Voronoi_volume_A3": 14.0, "from_the_nearest_Rh_site_A": 0.04, "Bader_charge_e": 1.56}, "emptiest_Rh_site_before_it_was_emptied": {"height_A": 1.08, "neighbours_A": {"Rh": [2.57, 2.58, 2.58, 2.67, 2.67, 2.69, 2.69, 2.83, 2.83, 2.83, 2.83, 2.9]}, "next_atom_beyond_those_A": 3.63, "Voronoi_volume_A3": 14.1}, "nearest_atom_to_that_site_now_A": 2.46, "Ti_to_that_A": 5.37, "over_the_lowest_form_eV": {"r²SCAN": 0.05}}, {"form": "C", "Ti": {"height_A": 2.2, "neighbours_A": {"Rh": [2.61, 2.62, 2.74, 2.79, 2.8, 2.81, 2.83, 2.84, 2.84, 2.85, 2.85, 2.85, 2.96]}, "next_atom_beyond_those_A": 3.84, "Voronoi_volume_A3": 15.0, "from_the_nearest_Rh_site_A": 0.02, "Bader_charge_e": 1.58}, "emptiest_Rh_site_before_it_was_emptied": {"height_A": 0.66, "neighbours_A": {"Rh": [2.57, 2.58, 2.58, 2.6, 2.63, 2.63, 2.69, 2.69, 2.71, 2.71, 3.01]}, "next_atom_beyond_those_A": 3.61, "Voronoi_volume_A3": 13.9}, "nearest_atom_to_that_site_now_A": 2.48, "Ti_to_that_A": 5.26, "over_the_lowest_form_eV": {"r²SCAN": 0.08}}, {"form": "D", "Ti": {"height_A": 1.06, "neighbours_A": {"Rh": [2.43, 2.55, 2.56, 2.61, 2.68, 2.74, 2.79, 2.83, 2.86, 2.87, 2.9]}, "next_atom_beyond_those_A": 3.56, "Voronoi_volume_A3": 14.8, "from_the_nearest_Rh_site_A": 0.07, "Bader_charge_e": 1.54}, "emptiest_Rh_site_before_it_was_emptied": {"height_A": 1.08, "neighbours_A": {"Rh": [2.57, 2.58, 2.58, 2.67, 2.67, 2.69, 2.69, 2.83, 2.83, 2.83, 2.83, 2.9]}, "next_atom_beyond_those_A": 3.63, "Voronoi_volume_A3": 14.1}, "nearest_atom_to_that_site_now_A": 2.4, "Ti_to_that_A": 2.63, "over_the_lowest_form_eV": {"r²SCAN": 0.3}}, {"form": "E", "Ti": {"height_A": 1.06, "neighbours_A": {"Rh": [2.52, 2.53, 2.54, 2.65, 2.66, 2.69, 2.7, 2.82, 2.83, 2.84, 2.85]}, "next_atom_beyond_those_A": 3.6, "Voronoi_volume_A3": 14.7, "from_the_nearest_Rh_site_A": 0.03, "Bader_charge_e": 1.54}, "emptiest_Rh_site_before_it_was_emptied": {"height_A": 0.06, "neighbours_A": {"Rh": [2.59, 2.59, 2.63, 2.63, 2.67, 2.67, 2.69, 2.69, 2.83, 2.83, 2.85, 2.85]}, "next_atom_beyond_those_A": 3.61, "Voronoi_volume_A3": 14.0}, "nearest_atom_to_that_site_now_A": 2.48, "Ti_to_that_A": 2.82, "over_the_lowest_form_eV": {"r²SCAN": 0.42}}, {"form": "F", "Ti": {"height_A": 0.01, "neighbours_A": {"Rh": [2.52, 2.56, 2.6, 2.6, 2.63, 2.63, 2.66, 2.74, 2.8, 2.88, 2.89]}, "next_atom_beyond_those_A": 3.59, "Voronoi_volume_A3": 14.4, "from_the_nearest_Rh_site_A": 0.09, "Bader_charge_e": 1.53}, "emptiest_Rh_site_before_it_was_emptied": {"height_A": 2.24, "neighbours_A": {"Rh": [2.57, 2.6, 2.62, 2.64, 2.64, 2.67, 2.67, 2.67, 2.67, 2.69, 2.69]}, "next_atom_beyond_those_A": 3.67, "Voronoi_volume_A3": 13.7}, "nearest_atom_to_that_site_now_A": 2.41, "Ti_to_that_A": 2.58, "over_the_lowest_form_eV": {"r²SCAN": 0.5}}, {"form": "G", "Ti": {"height_A": 0.07, "neighbours_A": {"Rh": [2.52, 2.54, 2.58, 2.61, 2.61, 2.66, 2.7, 2.72, 2.84, 2.84, 2.84]}, "next_atom_beyond_those_A": 3.47, "Voronoi_volume_A3": 14.4, "from_the_nearest_Rh_site_A": 0.03, "Bader_charge_e": 1.54}, "emptiest_Rh_site_before_it_was_emptied": {"height_A": 1.08, "neighbours_A": {"Rh": [2.57, 2.58, 2.58, 2.67, 2.67, 2.69, 2.69, 2.83, 2.83, 2.83, 2.83, 2.9]}, "next_atom_beyond_those_A": 3.63, "Voronoi_volume_A3": 14.1}, "nearest_atom_to_that_site_now_A": 2.42, "Ti_to_that_A": 2.8, "over_the_lowest_form_eV": {"r²SCAN": 0.58}}], "lowest_form_over_the_lowest_state_of_Ti_here_eV": {"r²SCAN": 1.23, "PBEsol": 1.45, "RPBE": 1.18}, "main_hops": [{"hop": 1, "between_forms": ["D", "D"], "atoms_that_move_A": [["Ti", 2.56]], "Ti_at_the_top": {"height_A": 1.01, "neighbours_A": {"Rh": [2.29, 2.4, 2.48, 2.61, 2.62, 2.83, 3.04, 3.04]}, "next_atom_beyond_those_A": 3.45, "Voronoi_volume_A3": 17.0, "Bader_charge_e": 1.55}, "top_over_its_two_ends_eV": {"r²SCAN": [0.88, 0.88]}, "top_over_the_lowest_form_eV": {"r²SCAN": 1.18}}, {"hop": 2, "between_forms": ["one that isn't listed", "one that isn't listed"], "atoms_that_move_A": [["Rh", 2.74]], "Rh_at_the_top": {"height_A": 0.94, "neighbours_A": {"Ti": [2.42], "Rh": [2.45, 2.5, 2.56, 2.62, 2.69, 2.75]}, "next_atom_beyond_those_A": 3.27, "Voronoi_volume_A3": 16.4, "Bader_charge_e": -0.17}, "top_over_the_lowest_form_eV": {"r²SCAN": 1.27}}, {"hop": 3, "between_forms": ["B", "D"], "atoms_that_move_A": [["Rh", 2.57]], "Rh_at_the_top": {"height_A": 0.98, "neighbours_A": {"Rh": [2.38, 2.47, 2.54, 2.6, 2.65, 2.82, 2.94]}, "next_atom_beyond_those_A": 3.07, "Voronoi_volume_A3": 17.3, "Bader_charge_e": 0.08}, "top_over_its_two_ends_eV": {"r²SCAN": [1.25, 1.01]}, "top_over_the_lowest_form_eV": {"r²SCAN": 1.3}}, {"hop": 4, "between_forms": ["G", "E"], "atoms_that_move_A": [["Ti", 2.79]], "Ti_at_the_top": {"height_A": 0.49, "neighbours_A": {"Rh": [2.35, 2.42, 2.43, 2.6, 2.61, 2.77, 2.82, 2.97]}, "next_atom_beyond_those_A": 3.27, "Voronoi_volume_A3": 16.5, "Bader_charge_e": 1.54}, "top_over_its_two_ends_eV": {"r²SCAN": [0.82, 0.97]}, "top_over_the_lowest_form_eV": {"r²SCAN": 1.39}}, {"hop": 5, "between_forms": ["one that isn't listed", "one that isn't listed"], "atoms_that_move_A": [["Rh", 2.32]], "Rh_at_the_top": {"height_A": 0.37, "neighbours_A": {"Ti": [2.34], "Rh": [2.48, 2.57, 2.61, 2.78, 2.87]}, "next_atom_beyond_those_A": 3.05, "Voronoi_volume_A3": 17.4, "Bader_charge_e": -0.16}, "top_over_the_lowest_form_eV": {"r²SCAN": 1.56}}, {"hop": 6, "between_forms": ["one that isn't listed", "one that isn't listed"], "atoms_that_move_A": [["Rh", 2.47]], "Rh_at_the_top": {"height_A": 0.09, "neighbours_A": {"Ti": [2.38], "Rh": [2.57, 2.59, 2.59, 2.61]}, "next_atom_beyond_those_A": 2.96, "Voronoi_volume_A3": 17.2, "Bader_charge_e": -0.16}, "top_over_the_lowest_form_eV": {"r²SCAN": 1.58}}, {"hop": 7, "between_forms": ["G", "F"], "atoms_that_move_A": [["Rh", 2.31]], "Rh_at_the_top": {"height_A": 1.45, "neighbours_A": {"Ti": [2.43], "Rh": [2.53, 2.54, 2.66, 2.75, 2.83, 2.95, 3.0, 3.06, 3.16]}, "next_atom_beyond_those_A": 3.49, "Voronoi_volume_A3": 17.2, "Bader_charge_e": -0.15}, "top_over_its_two_ends_eV": {"r²SCAN": [1.03, 1.11]}, "top_over_the_lowest_form_eV": {"r²SCAN": 1.61}}, {"hop": 8, "between_forms": ["one that isn't listed", "F"], "atoms_that_move_A": [["Rh", 2.45]], "Rh_at_the_top": {"height_A": 1.33, "neighbours_A": {"Ti": [2.36], "Rh": [2.4, 2.49]}, "next_atom_beyond_those_A": 2.8, "Voronoi_volume_A3": 17.2, "Bader_charge_e": -0.13}, "top_over_the_lowest_form_eV": {"r²SCAN": 1.62}}], "lowest_route_along_[1-10]": {"hops_in_a_repeat": 10, "repeat_A": {"[1-10]": 2.69, "[22-1]": 0.0}, "highest_hop": 3, "migration_barrier_eV": {"r²SCAN": 1.3, "PBEsol": 1.49, "RPBE": 1.26}}, "lowest_route_along_[22-1]": {"hops_in_a_repeat": 28, "repeat_A": {"[1-10]": 2.69, "[22-1]": 11.4}, "highest_hop": 8, "migration_barrier_eV": {"r²SCAN": 1.62, "PBEsol": 1.71, "RPBE": 1.49}}}, {"defect": "Ti as an interstitial, or on a site beside an interstitial Rh atom", "searched": {"PET-MAD": {"starts": 175, "forms": 65, "paths": 1861}, "r²SCAN": {"forms": 23, "paths": 12, "further_tops_looked_at": 28}}, "forms": [{"form": "A", "Ti": {"height_A": 2.17, "neighbours_A": {"Rh": [2.4, 2.45, 2.69, 2.75, 2.83, 2.86, 2.87, 2.88, 2.88, 2.91, 2.95, 2.95, 3.04]}, "next_atom_beyond_those_A": 3.73, "Voronoi_volume_A3": 14.7, "from_the_nearest_Rh_site_A": 0.11, "Bader_charge_e": 1.56}, "Rh_atom_farthest_off_a_site": {"height_A": 1.05, "neighbours_A": {"Rh": [2.33, 2.35, 2.37, 2.49, 2.55, 2.66, 2.79, 2.88]}, "next_atom_beyond_those_A": 3.01, "Voronoi_volume_A3": 13.4, "from_the_nearest_Rh_site_A": 1.43}, "Ti_to_that_A": 4.37, "host_atoms_well_off_their_sites": 2, "over_the_lowest_form_eV": {"r²SCAN": 0.0}}, {"form": "B", "Ti": {"height_A": 2.49, "neighbours_A": {"Rh": [2.3, 2.36, 2.52, 2.53, 2.68, 2.72, 2.83]}, "next_atom_beyond_those_A": 2.92, "Voronoi_volume_A3": 14.2, "from_the_nearest_Rh_site_A": 0.52, "Bader_charge_e": 1.52}, "Rh_atom_farthest_off_a_site": {"height_A": 1.05, "neighbours_A": {"Ti": [2.3], "Rh": [2.36, 2.36, 2.53, 2.55, 2.69, 2.76, 2.77]}, "next_atom_beyond_those_A": 3.03, "Voronoi_volume_A3": 13.2, "from_the_nearest_Rh_site_A": 1.37}, "Ti_to_that_A": 2.3, "host_atoms_well_off_their_sites": 2, "over_the_lowest_form_eV": {"r²SCAN": 0.07}}, {"form": "C", "Ti": {"height_A": 0.68, "neighbours_A": {"Rh": [2.35, 2.39, 2.48, 2.54, 2.57, 2.7, 2.74, 2.74, 2.76, 2.95, 2.95]}, "next_atom_beyond_those_A": 3.49, "Voronoi_volume_A3": 13.2, "from_the_nearest_Rh_site_A": 0.69, "Bader_charge_e": 1.51}, "Rh_atom_farthest_off_a_site": {"height_A": 1.75, "neighbours_A": {"Rh": [2.34, 2.34], "Ti": [2.35]}, "next_atom_beyond_those_A": 2.68, "Voronoi_volume_A3": 14.1, "from_the_nearest_Rh_site_A": 1.38}, "Ti_to_that_A": 2.35, "host_atoms_well_off_their_sites": 2, "over_the_lowest_form_eV": {"r²SCAN": 0.16}}, {"form": "D", "Ti": {"height_A": 1.43, "neighbours_A": {"Rh": [2.18, 2.23, 2.4, 2.5, 2.57, 2.68]}, "next_atom_beyond_those_A": 2.96, "Voronoi_volume_A3": 13.5, "from_the_nearest_Rh_site_A": 1.43, "Bader_charge_e": 1.45}, "host_atoms_well_off_their_sites": 1, "over_the_lowest_form_eV": {"r²SCAN": 0.19}}, {"form": "E", "Ti": {"height_A": 0.34, "neighbours_A": {"Rh": [2.31, 2.41, 2.41, 2.5, 2.51, 2.62, 2.64, 2.8, 2.81, 2.82]}, "next_atom_beyond_those_A": 3.26, "Voronoi_volume_A3": 12.8, "from_the_nearest_Rh_site_A": 0.92, "Bader_charge_e": 1.49}, "Rh_atom_farthest_off_a_site": {"height_A": 1.08, "neighbours_A": {"Ti": [2.31], "Rh": [2.34, 2.36, 2.53, 2.57, 2.69, 2.76, 2.83]}, "next_atom_beyond_those_A": 3.0, "Voronoi_volume_A3": 13.4, "from_the_nearest_Rh_site_A": 1.42}, "Ti_to_that_A": 2.31, "host_atoms_well_off_their_sites": 1, "over_the_lowest_form_eV": {"r²SCAN": 0.4}}, {"form": "F", "Ti": {"height_A": 0.02, "neighbours_A": {"Rh": [2.54, 2.59, 2.59, 2.6, 2.65, 2.67, 2.71, 2.84, 2.94, 2.99, 3.11, 3.12, 3.12]}, "next_atom_beyond_those_A": 3.4, "Voronoi_volume_A3": 14.8, "from_the_nearest_Rh_site_A": 0.11, "Bader_charge_e": 1.56}, "Rh_atom_farthest_off_a_site": {"height_A": 1.03, "neighbours_A": {"Rh": [2.34, 2.35, 2.36, 2.5, 2.53, 2.67, 2.8, 2.85]}, "next_atom_beyond_those_A": 2.96, "Voronoi_volume_A3": 13.3, "from_the_nearest_Rh_site_A": 1.41}, "Ti_to_that_A": 3.11, "host_atoms_well_off_their_sites": 2, "over_the_lowest_form_eV": {"r²SCAN": 0.4}}, {"form": "G", "Ti": {"height_A": 0.18, "neighbours_A": {"Rh": [2.62, 2.63, 2.64, 2.66, 2.67, 2.68, 2.71, 2.72, 2.79, 2.8, 2.91, 2.95, 3.08]}, "next_atom_beyond_those_A": 3.82, "Voronoi_volume_A3": 14.2, "from_the_nearest_Rh_site_A": 0.23, "Bader_charge_e": 1.56}, "Rh_atom_farthest_off_a_site": {"height_A": 1.05, "neighbours_A": {"Rh": [2.34, 2.34, 2.35, 2.51, 2.54, 2.65, 2.8, 2.86]}, "next_atom_beyond_those_A": 3.05, "Voronoi_volume_A3": 13.4, "from_the_nearest_Rh_site_A": 1.43}, "Ti_to_that_A": 6.47, "host_atoms_well_off_their_sites": 2, "over_the_lowest_form_eV": {"r²SCAN": 0.49}}], "lowest_form_over_the_lowest_state_of_Ti_here_eV": {"r²SCAN": 2.79, "PBEsol": 3.17, "RPBE": 2.64}, "main_hops": [{"hop": 1, "between_forms": ["C", "E"], "atoms_that_move_A": [["Ti", 1.66], ["Rh", 1.3], ["Rh", 1.11], ["Rh", 1.04], ["Rh", 0.85]], "Ti_at_the_top": {"height_A": 0.52, "neighbours_A": {"Rh": [2.25, 2.27, 2.38, 2.43, 2.59, 2.62, 2.65, 2.81, 2.82]}, "next_atom_beyond_those_A": 2.98, "Voronoi_volume_A3": 12.4, "Bader_charge_e": 1.43}, "top_over_its_two_ends_eV": {"r²SCAN": [0.39, 0.15]}, "top_over_the_lowest_form_eV": {"r²SCAN": 0.55}}, {"hop": 2, "between_forms": ["D", "G"], "atoms_that_move_A": [["Rh", 2.6], ["Rh", 2.38], ["Rh", 1.94], ["Ti", 1.72], ["Rh", 1.18], ["Rh", 0.88], ["Rh", 0.85]], "Ti_at_the_top": {"height_A": 0.45, "neighbours_A": {"Rh": [2.42, 2.48, 2.48, 2.57, 2.57, 2.62, 2.64, 2.77, 2.83, 2.9, 2.98, 3.16]}, "next_atom_beyond_those_A": 3.57, "Voronoi_volume_A3": 13.4, "Bader_charge_e": 1.51}, "top_over_its_two_ends_eV": {"r²SCAN": [0.71, 0.42]}, "top_over_the_lowest_form_eV": {"r²SCAN": 0.91}}, {"hop": 3, "between_forms": ["G", "F"], "atoms_that_move_A": [["Rh", 2.43], ["Rh", 2.0], ["Rh", 1.99], ["Rh", 1.25], ["Rh", 1.18]], "Rh_at_the_top": {"height_A": 1.39, "neighbours_A": {"Rh": [2.33, 2.36, 2.38, 2.49, 2.63, 2.68, 2.76, 2.84, 2.95]}, "next_atom_beyond_those_A": 3.26, "Voronoi_volume_A3": 13.5, "Bader_charge_e": 0.0}, "top_over_its_two_ends_eV": {"r²SCAN": [0.48, 0.56]}, "top_over_the_lowest_form_eV": {"r²SCAN": 0.97}}], "lowest_route_along_[1-10]": {"hops_in_a_repeat": 5, "repeat_A": {"[1-10]": 2.69, "[22-1]": 0.0}, "highest_hop": 1, "migration_barrier_eV": {"r²SCAN": 0.55, "PBEsol": 0.5, "RPBE": 0.5}}, "lowest_route_along_[22-1]": {"hops_in_a_repeat": 18, "repeat_A": {"[1-10]": 2.69, "[22-1]": 11.4}, "highest_hop": 3, "migration_barrier_eV": {"r²SCAN": 0.97, "PBEsol": 1.06, "RPBE": 0.89}}}], "result": {"in the perfect crystal": {"carried_in_r²SCAN_by": "Ti in place of Rh, with one Rh vacancy", "activation_energy_eV": {"r²SCAN": 3.72, "PBEsol": 4.07, "RPBE": 3.46}}, "along [1-10]": {"carried_in_r²SCAN_by": "Ti in place of Rh, with one Rh vacancy", "activation_energy_eV": {"r²SCAN": 2.54, "PBEsol": 2.94, "RPBE": 2.43}}, "along [22-1]": {"carried_in_r²SCAN_by": "Ti in place of Rh, with one Rh vacancy", "activation_energy_eV": {"r²SCAN": 2.85, "PBEsol": 3.16, "RPBE": 2.66}}, "segregation_energy_eV_negative_if_bound": {"r²SCAN": -0.29, "PBEsol": -0.33, "RPBE": -0.27}, "easiest_top_over_the_lowest_state_in_the_perfect_crystal_eV": {"r²SCAN": 2.24, "PBEsol": 2.61, "RPBE": 2.16}, "easiest_direction_less_the_perfect_crystal_eV": {"r²SCAN": -1.19, "PBEsol": -1.13, "RPBE": -1.03}, "agreement": "The methods agree on the sign. In r²SCAN, PBEsol and RPBE the activation energy is lower along the boundary. They span 0.16 eV, or 13% of the largest.", "with_the_segregation_energy_counted": {"about": "That difference plus the segregation energy is the change in the activation energy of the flux of Ti, while it's dilute and in equilibrium with the perfect crystal. A strongly bound one soon fills its sites, and then gains less.", "easiest_direction_less_the_perfect_crystal_eV": {"r²SCAN": -1.48, "PBEsol": -1.46, "RPBE": -1.3}, "agreement": "The methods agree on the sign. In r²SCAN, PBEsol and RPBE that flux has a lower activation energy along the boundary. They span 0.18 eV, or 12% of the largest."}, "second_code": "On the same structures and the relaxations' k-points, r²SCAN gives the easiest route a migration barrier of 1.30 eV in our DFT code and 1.31 eV in VASP, 0% apart.", "log10_rates": {"about": "The common logarithm of (kT/h) exp(−E/kT), per second, with that activation energy as E. The prefactor is assumed, and entropies and correlation are left out, so it may be off by a few powers of ten.", "at_100_C": {"easiest direction": {"r²SCAN": -21.4, "PBEsol": -26.8, "RPBE": -19.9, "spread": 6.9}, "perfect crystal": {"r²SCAN": -37.4, "PBEsol": -42.1, "RPBE": -33.8, "spread": 8.3}}, "at_400_C": {"easiest direction": {"r²SCAN": -5.9, "PBEsol": -8.9, "RPBE": -5.0, "spread": 3.9}, "perfect crystal": {"r²SCAN": -14.7, "PBEsol": -17.3, "RPBE": -12.8, "spread": 4.5}}}}, "structures": {"of": "Ti in place of Rh, with one Rh vacancy, at the boundary, relaxed in r²SCAN", "cell_A": [[10.7498, 0.0, 0.0], [5.3749, 11.4019, 0.0], [0.0, 0.0, 24.5042]], "boundary_at_z_A": 12.25, "symbols": "Rh Rh Rh Rh Rh Rh Rh Rh Rh Rh Rh Rh Rh Rh Rh Rh Rh Rh Rh Rh Rh Rh Rh Rh Rh Rh Rh Rh Rh Rh Rh Rh Rh Rh Rh Rh Rh Rh Rh Rh Rh Rh Rh Rh Rh Rh Rh Rh Rh Rh Rh Rh Rh Rh Rh Rh Rh Rh Rh Rh Rh Rh Rh Rh Rh Rh Rh Rh Rh Rh Rh Rh Rh Rh Rh Rh Rh Rh Rh Rh Rh Rh Rh Rh Rh Rh Rh Rh Rh Rh Rh Rh Rh Rh Rh Rh Rh Rh Rh Rh Rh Rh Rh Rh Rh Rh Rh Rh Rh Rh Rh Rh Rh Rh Rh Rh Rh Rh Rh Rh Rh Rh Rh Rh Rh Rh Rh Rh Rh Rh Rh Rh Rh Rh Rh Rh Rh Rh Rh Rh Rh Rh Rh Rh Rh Rh Rh Rh Rh Rh Rh Rh Rh Rh Rh Rh Rh Rh Rh Rh Rh Rh Rh Rh Rh Rh Rh Rh Rh Rh Rh Rh Rh Rh Rh Rh Rh Rh Rh Rh Rh Rh Rh Rh Rh Rh Rh Rh Rh Rh Rh Rh Rh Rh Rh Rh Rh Rh Rh Rh Rh Rh Rh Rh Rh Rh Rh Rh Rh Rh Rh Rh Rh Rh Ti", "lowest_form_A": [[0.67, 2.84, 0.06], [0.67, 10.68, 0.66], [0.67, 6.33, 1.08], [2.02, 1.38, 1.73], [0.67, 7.08, 22.78], [2.02, 0.63, 23.42], [2.02, 4.98, 23.85], [2.02, 8.54, 24.44], [3.36, 2.84, 0.06], [3.36, 10.68, 0.66], [3.36, 6.33, 1.08], [4.7, 1.38, 1.73], [3.36, 7.08, 22.78], [4.7, 0.63, 23.42], [4.7, 4.98, 23.85], [4.7, 8.54, 24.44], [6.05, 2.84, 0.06], [6.05, 10.68, 0.66], [6.05, 6.33, 1.08], [7.39, 1.38, 1.73], [6.05, 7.08, 22.78], [7.39, 0.63, 23.42], [7.39, 4.98, 23.85], [7.39, 8.54, 24.44], [8.73, 2.84, 0.06], [8.73, 10.68, 0.66], [8.73, 6.33, 1.08], [10.08, 1.38, 1.73], [8.73, 7.08, 22.78], [10.08, 0.63, 23.42], [10.08, 4.98, 23.85], [10.08, 8.54, 24.44], [2.01, 4.12, 2.22], [0.67, 8.62, 2.24], [0.67, 11.06, 3.2], [2.01, 6.61, 3.38], [0.67, 2.26, 3.85], [2.01, 9.15, 4.44], [0.67, 4.72, 4.67], [2.02, 0.36, 5.34], [0.67, 7.22, 5.65], [2.01, 2.84, 6.13], [0.67, 9.86, 6.65], [1.99, 5.32, 6.96], [0.67, 0.98, 7.63], [1.99, 7.89, 7.84], [0.67, 3.48, 8.41], [2.0, 10.47, 8.92], [0.67, 8.42, 10.02], [2.02, 1.57, 10.04], [2.0, 4.34, 10.47], [0.67, 6.36, 11.46], [0.67, 2.88, 12.17], [2.01, 8.5, 12.33], [2.01, 0.74, 12.88], [2.0, 5.12, 13.33], [0.67, 10.05, 13.93], [0.67, 7.31, 14.48], [2.02, 2.81, 14.47], [2.02, 0.36, 15.43], [0.67, 4.8, 15.62], [2.02, 9.15, 16.08], [0.67, 2.25, 16.68], [2.02, 6.69, 16.9], [0.67, 11.03, 17.57], [2.02, 4.18, 17.88], [0.67, 8.56, 18.37], [2.02, 1.53, 18.87], [0.67, 6.09, 19.18], [2.02, 10.43, 19.84], [0.67, 3.47, 20.06], [2.01, 7.97, 20.66], [0.67, 0.92, 21.13], [2.02, 5.36, 21.31], [2.02, 2.92, 22.26], [0.67, 9.83, 22.28], [4.7, 4.12, 2.25], [3.36, 8.62, 2.24], [3.36, 11.06, 3.2], [4.7, 6.62, 3.38], [3.36, 2.25, 3.85], [4.7, 9.16, 4.45], [3.36, 4.72, 4.65], [4.71, 0.36, 5.34], [3.35, 7.21, 5.63], [4.7, 2.84, 6.13], [3.36, 9.85, 6.62], [4.7, 5.31, 6.92], [3.36, 0.97, 7.62], [4.7, 7.93, 7.81], [3.34, 3.45, 8.38], [4.69, 10.46, 8.89], [3.36, 6.03, 9.03], [3.34, 8.45, 10.01], [4.7, 1.56, 10.05], [4.7, 4.3, 10.51], [3.36, 10.72, 11.19], [3.35, 6.39, 11.55], [3.35, 2.88, 12.17], [4.7, 8.52, 12.32], [4.68, 0.72, 12.87], [4.7, 5.09, 13.33], [3.36, 10.04, 13.95], [3.36, 7.29, 14.52], [4.7, 2.8, 14.48], [4.71, 0.36, 15.43], [3.36, 4.79, 15.62], [4.7, 9.15, 16.08], [3.36, 2.25, 16.68], [4.7, 6.69, 16.9], [3.36, 11.03, 17.56], [4.7, 4.18, 17.88], [3.36, 8.56, 18.37], [4.7, 1.53, 18.87], [3.36, 6.09, 19.18], [4.7, 10.44, 19.84], [3.36, 3.47, 20.06], [4.7, 7.97, 20.66], [3.36, 0.92, 21.13], [4.7, 5.36, 21.31], [4.7, 2.92, 22.26], [3.36, 9.83, 22.27], [7.39, 4.12, 2.25], [6.05, 8.62, 2.25], [6.05, 11.06, 3.2], [7.39, 6.62, 3.38], [6.05, 2.26, 3.85], [7.39, 9.16, 4.45], [6.05, 4.72, 4.65], [7.39, 0.36, 5.34], [6.05, 7.22, 5.63], [7.39, 2.84, 6.13], [6.05, 9.88, 6.64], [7.39, 5.31, 6.92], [6.05, 0.95, 7.62], [7.39, 7.93, 7.81], [6.05, 3.41, 8.41], [7.4, 10.46, 8.89], [6.05, 6.03, 9.04], [6.05, 8.47, 10.01], [7.39, 1.56, 10.05], [7.39, 4.3, 10.51], [6.05, 10.75, 11.17], [6.05, 6.4, 11.58], [6.05, 2.85, 12.18], [7.39, 8.52, 12.32], [7.41, 0.72, 12.87], [7.4, 5.09, 13.33], [6.05, 10.04, 13.95], [6.05, 7.29, 14.47], [7.39, 2.8, 14.48], [7.39, 0.36, 15.43], [6.05, 4.8, 15.63], [7.39, 9.15, 16.08], [6.05, 2.25, 16.68], [7.39, 6.69, 16.9], [6.05, 11.04, 17.56], [7.39, 4.18, 17.87], [6.05, 8.56, 18.37], [7.39, 1.53, 18.87], [6.05, 6.09, 19.17], [7.39, 10.44, 19.84], [6.05, 3.47, 20.06], [7.39, 7.98, 20.66], [6.05, 0.92, 21.13], [7.39, 5.36, 21.31], [7.39, 2.92, 22.26], [6.05, 9.82, 22.27], [10.08, 4.12, 2.22], [8.73, 8.62, 2.24], [8.74, 11.06, 3.2], [10.08, 6.61, 3.38], [8.74, 2.25, 3.85], [10.08, 9.15, 4.45], [8.74, 4.72, 4.65], [10.07, 0.36, 5.34], [8.74, 7.21, 5.63], [10.08, 2.84, 6.13], [8.74, 9.85, 6.62], [10.11, 5.32, 6.96], [8.73, 0.97, 7.62], [10.1, 7.89, 7.84], [8.75, 3.45, 8.38], [10.09, 10.47, 8.92], [8.73, 6.03, 9.03], [8.76, 8.45, 10.01], [10.07, 1.57, 10.04], [10.09, 4.34, 10.47], [8.74, 10.72, 11.18], [8.74, 6.39, 11.55], [8.75, 2.88, 12.17], [10.09, 8.5, 12.33], [10.08, 0.74, 12.88], [10.1, 5.12, 13.32], [8.74, 10.04, 13.95], [8.73, 7.29, 14.52], [10.08, 2.81, 14.47], [10.08, 0.36, 15.43], [8.73, 4.79, 15.62], [10.08, 9.15, 16.08], [8.74, 2.25, 16.68], [10.08, 6.69, 16.9], [8.73, 11.03, 17.56], [10.08, 4.18, 17.88], [8.73, 8.56, 18.37], [10.08, 1.53, 18.87], [8.73, 6.09, 19.18], [10.08, 10.43, 19.84], [8.73, 3.47, 20.06], [10.08, 7.97, 20.66], [8.73, 0.92, 21.13], [10.08, 5.36, 21.31], [10.08, 2.92, 22.26], [8.73, 9.83, 22.27], [0.67, 10.72, 11.19]], "top_of_the_easiest_route_A": [[0.67, 2.84, 0.06], [0.67, 10.68, 0.66], [0.67, 6.33, 1.08], [2.02, 1.38, 1.73], [0.67, 7.08, 22.78], [2.02, 0.63, 23.42], [2.02, 4.98, 23.85], [2.02, 8.54, 24.44], [3.36, 2.84, 0.06], [3.36, 10.68, 0.66], [3.36, 6.33, 1.08], [4.7, 1.38, 1.73], [3.36, 7.08, 22.78], [4.7, 0.63, 23.42], [4.7, 4.98, 23.85], [4.7, 8.54, 24.44], [6.05, 2.84, 0.06], [6.05, 10.68, 0.66], [6.05, 6.33, 1.08], [7.39, 1.38, 1.73], [6.05, 7.08, 22.78], [7.39, 0.63, 23.42], [7.39, 4.98, 23.85], [7.39, 8.54, 24.44], [8.73, 2.84, 0.06], [8.73, 10.68, 0.66], [8.73, 6.33, 1.08], [10.08, 1.38, 1.73], [8.73, 7.08, 22.78], [10.08, 0.63, 23.42], [10.08, 4.98, 23.85], [10.08, 8.54, 24.44], [2.01, 4.13, 2.22], [0.67, 8.63, 2.24], [0.67, 11.06, 3.2], [2.02, 6.63, 3.38], [0.67, 2.27, 3.84], [2.01, 9.17, 4.44], [0.67, 4.73, 4.64], [2.02, 0.38, 5.34], [0.68, 7.24, 5.65], [2.02, 2.85, 6.11], [0.68, 9.88, 6.65], [2.02, 5.33, 6.91], [0.69, 0.98, 7.62], [2.03, 7.97, 7.87], [0.67, 3.44, 8.36], [2.02, 10.51, 8.94], [0.67, 6.0, 9.03], [0.7, 8.51, 10.08], [2.02, 1.58, 10.01], [2.0, 4.28, 10.49], [0.66, 6.36, 11.55], [0.67, 2.85, 12.18], [2.0, 8.41, 12.4], [2.01, 5.07, 13.34], [0.68, 10.05, 13.93], [0.66, 7.29, 14.53], [2.01, 2.76, 14.47], [2.0, 0.33, 15.4], [0.68, 4.77, 15.63], [2.02, 9.14, 16.08], [0.67, 2.22, 16.68], [2.01, 6.67, 16.92], [0.67, 11.02, 17.56], [2.02, 4.16, 17.88], [0.67, 8.55, 18.37], [2.02, 1.52, 18.87], [0.67, 6.07, 19.18], [2.02, 10.42, 19.84], [0.67, 3.46, 20.06], [2.01, 7.96, 20.65], [0.67, 0.92, 21.13], [2.01, 5.36, 21.31], [2.02, 2.92, 22.27], [0.67, 9.82, 22.27], [4.7, 4.12, 2.22], [3.36, 8.63, 2.24], [3.36, 11.07, 3.2], [4.7, 6.63, 3.38], [3.36, 2.27, 3.84], [4.7, 9.17, 4.44], [3.36, 4.73, 4.64], [4.7, 0.38, 5.34], [3.36, 7.24, 5.64], [4.7, 2.85, 6.11], [3.37, 9.86, 6.61], [4.7, 5.32, 6.92], [3.37, 0.98, 7.64], [4.7, 7.95, 7.84], [3.36, 3.47, 8.37], [4.7, 10.5, 8.8], [3.36, 6.05, 9.04], [3.39, 8.59, 10.15], [4.7, 1.54, 10.06], [4.7, 4.27, 10.5], [4.84, 10.51, 11.27], [3.33, 6.33, 11.53], [3.35, 2.84, 12.18], [4.69, 8.28, 12.48], [4.67, 0.7, 12.87], [4.7, 5.09, 13.34], [3.36, 10.01, 13.91], [3.35, 7.26, 14.58], [4.71, 2.78, 14.48], [4.7, 0.34, 15.42], [3.36, 4.77, 15.63], [4.7, 9.14, 16.09], [3.35, 2.22, 16.67], [4.7, 6.67, 16.92], [3.35, 11.02, 17.56], [4.7, 4.16, 17.88], [3.36, 8.55, 18.37], [4.7, 1.52, 18.87], [3.36, 6.07, 19.18], [4.7, 10.43, 19.84], [3.36, 3.46, 20.06], [4.7, 7.97, 20.66], [3.36, 0.92, 21.13], [4.7, 5.36, 21.31], [4.7, 2.92, 22.27], [3.36, 9.82, 22.27], [7.39, 4.13, 2.23], [6.05, 8.63, 2.25], [6.05, 11.07, 3.2], [7.39, 6.63, 3.38], [6.05, 2.27, 3.84], [7.39, 9.17, 4.45], [6.04, 4.73, 4.64], [7.39, 0.37, 5.34], [6.04, 7.23, 5.64], [7.39, 2.84, 6.12], [6.05, 9.87, 6.63], [7.39, 5.32, 6.91], [6.04, 0.97, 7.64], [7.38, 7.95, 7.84], [6.04, 3.44, 8.39], [7.39, 10.48, 8.93], [6.04, 6.04, 9.04], [6.05, 8.52, 10.1], [7.4, 1.57, 10.03], [7.4, 4.28, 10.49], [7.32, 12.06, 12.79], [6.08, 6.33, 11.55], [6.05, 2.82, 12.18], [7.4, 8.45, 12.36], [7.46, 0.64, 12.76], [7.39, 5.07, 13.34], [6.03, 10.01, 13.91], [6.05, 7.26, 14.56], [7.39, 2.78, 14.48], [7.39, 0.34, 15.4], [6.04, 4.78, 15.64], [7.39, 9.14, 16.08], [6.05, 2.22, 16.68], [7.39, 6.67, 16.92], [6.05, 11.02, 17.56], [7.39, 4.16, 17.88], [6.04, 8.55, 18.38], [7.39, 1.52, 18.87], [6.05, 6.07, 19.18], [7.39, 10.43, 19.84], [6.04, 3.46, 20.06], [7.39, 7.96, 20.65], [6.04, 0.92, 21.13], [7.39, 5.36, 21.31], [7.39, 2.92, 22.27], [6.05, 9.82, 22.28], [10.08, 4.13, 2.22], [8.74, 8.63, 2.24], [8.74, 11.06, 3.2], [10.08, 6.63, 3.38], [8.74, 2.27, 3.84], [10.08, 9.18, 4.47], [8.73, 4.73, 4.64], [10.08, 0.38, 5.33], [8.73, 7.23, 5.64], [10.08, 2.85, 6.1], [8.72, 9.87, 6.64], [10.08, 5.32, 6.9], [8.72, 0.98, 7.61], [10.09, 7.94, 7.84], [8.74, 3.45, 8.35], [10.08, 10.48, 8.93], [8.73, 6.02, 9.03], [8.74, 8.46, 10.03], [10.08, 1.59, 9.95], [10.07, 4.28, 10.49], [8.71, 10.68, 11.21], [8.74, 6.35, 11.56], [8.73, 2.84, 12.18], [10.08, 8.47, 12.35], [10.07, 0.78, 12.95], [10.08, 5.1, 13.35], [8.72, 10.04, 13.93], [8.73, 7.27, 14.54], [10.07, 2.81, 14.51], [10.07, 0.34, 15.44], [8.72, 4.77, 15.64], [10.07, 9.14, 16.08], [8.73, 2.22, 16.69], [10.07, 6.67, 16.91], [8.73, 11.02, 17.56], [10.08, 4.17, 17.88], [8.73, 8.55, 18.38], [10.08, 1.52, 18.87], [8.74, 6.07, 19.18], [10.08, 10.43, 19.84], [8.73, 3.46, 20.06], [10.08, 7.97, 20.66], [8.73, 0.92, 21.13], [10.08, 5.36, 21.31], [10.08, 2.92, 22.27], [8.73, 9.82, 22.27], [0.7, 10.78, 11.2]]}, "notes_on_the_results": {"doubts": ["For Ti as an interstitial, or on a site beside an interstitial Rh atom, at the boundary: the host can rebuild around it into a structure that is 1.10 eV lower in r²SCAN, at the relaxations' settings. That was set aside, so its forms here are only metastable, and a route through rebuilt ones might have a lower top.", "For Ti as an interstitial, or on a site beside an interstitial Rh atom, at the boundary: its highest hop along [22-1] moves 5 atoms at once, by 8.8 Å in all, in a cell only 10.7 Å wide, so its barrier may depend on that width."]}, "run_times": ["search for forms and paths on the learned potential PET-MAD, 26 runs (107 to 217 atoms): 3 to 3,933 s each on 8 vCPUs (AMD EPYC, Intel Xeon).", "search for forms and paths on the learned potential PET-MAD, 2 runs (215 to 217 atoms): 2,597 to 15,286 s each on 16 vCPUs (AMD EPYC, Intel Xeon).", "force constants on the learned potential PET-MAD, from which DFT's optimiser starts, 30 runs (215 to 217 atoms): 60 to 396 s each on 8 vCPUs (AMD EPYC, Intel Xeon).", "r²SCAN relaxations of forms, paths and saddles in our DFT code, 35 runs (215 to 217 atoms): 17 to 263 s each on one H100.", "r²SCAN single point, with a search for lower electronic states, in our DFT code, 33 runs (107 to 217 atoms): 35 to 120 s each on one H100.", "PBEsol stresses of the perfect crystal, for its lattice, in our DFT code (1 atoms): 6 s on 16 vCPUs (AMD EPYC).", "PBEsol single point, with a search for lower electronic states, in our DFT code, 11 runs (215 to 217 atoms): 36 to 48 s each on one H100.", "RPBE stresses of the perfect crystal, for its lattice, in our DFT code (1 atoms): 5 s on 16 vCPUs (AMD EPYC).", "RPBE single point, with a search for lower electronic states, in our DFT code, 11 runs (215 to 217 atoms): 39 to 50 s each on one H100.", "r²SCAN single point, with a search for lower electronic states, in our DFT code, 2 runs (108 to 216 atoms): 39 to 89 s each on one H200.", "PBEsol single point, with a search for lower electronic states, in our DFT code (216 atoms): 39 s on one H200.", "RPBE single point, with a search for lower electronic states, in our DFT code (216 atoms): 42 s on one H200.", "r²SCAN relaxations of forms, paths and saddles in our DFT code, 8 runs (107 to 108 atoms): 239 to 1,848 s each on 8 vCPUs (AMD EPYC, Intel Xeon).", "PBEsol single point, with a search for lower electronic states, in our DFT code, 5 runs (107 to 108 atoms): 139 to 743 s each on 8 vCPUs (AMD EPYC, Intel Xeon).", "RPBE single point, with a search for lower electronic states, in our DFT code, 5 runs (107 to 108 atoms): 259 to 891 s each on 8 vCPUs (AMD EPYC, Intel Xeon)."]}